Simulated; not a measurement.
{"formula": "K2MnBr2F2", "space_group": "I4/mmm", "property": "band gap", "method": {"name": "HSE06, without phonons or spin–orbit coupling", "program": "dft"}, "notes": ["Whether the gap is direct is judged in the zone of the magnetic cell, which is twice as large as the crystal's primitive cell and folds its bands.", "Excitations within a partly filled d shell can absorb light far below this gap.", "The remaining notes are on the crystal's structure and ground state.", "r²SCAN+U can choose the wrong magnetic order, or give one to a crystal that really has none."], "structure": {"cell": {"a": 4.402, "c": 16.127}, "sites": [["K", "4e", 0, 0, 0.3801], ["Mn", "2a", 0, 0, 0], ["Br", "4e", 0, 0, 0.1645], ["F", "4c", 0, 0.5, 0]], "relaxed_in": "r²SCAN+U (U = 1.7 eV on Mn)", "starting_structure": "a calculated one from the Alexandria database"}, "values": {"band_gap_eV": 5.2, "gap_type": "indirect", "least_direct_gap_eV": 5.53, "sizes_of_the_largest_moments_within_atomic_spheres_μB": {"Mn": 4.32}}, "ground_state": {"method": "r²SCAN+U", "program": "dft", "energy_above_hull_meV_per_atom": 28, "band_gap_eV": 4.49, "magnetic_order": "antiferromagnetic"}, "notes_on_the_results": {"on_the_method": {"known_error": "We have no test on such salts of divalent manganese, and in our tests on ten ionic halides without moments, to which it gave 4 to 6 eV, HSE06 was 1.1 to 2.6 eV narrower than the measured band gap."}}, "run_times": {"this_property": ["HSE06 single point with band energies (14 atoms, 3×3×3 k-mesh, bands at 5 k-points, spin-polarised): 16 s on 16 vCPUs (Intel Xeon)."]}}